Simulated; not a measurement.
{"formula": "YCo2Si4", "space_group": "Pnma", "property": "relaxed structure and formation energy", "method": {"name": "r²SCAN", "program": "dft", "known_error": "On alloys and other crystals with few anions or none in our tests, it missed measured formation enthalpies by 0.05 eV per atom and volumes by 1.5% on average. Its competing phases and elements may have used any of our builds. Put on one zero, their energies agreed within 0.13 meV per atom in nine of ten, but about one magnetic run in fifty ended in another state."}, "notes": ["A learned potential took the relaxation's first steps, and DFT finished it. No distortion of lower symmetry was looked for, except any that an order of spins or orbitals brings, so the crystal may be unstable against one.", "The hull is built from a list of measured and predicted phases of these elements, in the same method. Most of those were relaxed by a learned potential and then loosely by DFT, which in a few left the potential's cell as it was.", "In our tests the cohesive energies of 22 transition metals missed by 0.4 eV per atom on average, and a compound carries its elements' errors in proportion.", "The states at the Fermi level are averaged over about 0.1 eV.", "A label such as Co1 counts that element's sites, in the structure's order.", "The formation energy is relative to hcp Y (ferromagnetic in r²SCAN, unlike the real metal; the moments lower that metal by about 40 meV per Y atom), ferromagnetic fcc Co (lower in r²SCAN than its usual form) and diamond Si.", "Our list of phases has no other structure of this formula, so none was compared.", "r²SCAN puts the magnetic metals Cr, Fe and Co too low in energy beside many of their compounds, so one that has been made can seem unstable, most of all where that element is among its competing phases. In our tests, the formation energies of CoSb, Co₂P, Zr₂Co, HfCo₂, FeGe, FeSi and Cr₃Si lay about 0.1 to 0.2 eV per atom above measured ones, but those of Pt's alloys with Cr or Fe (CrPt₃, FePt, FePt₃ and Fe₃Pt) lay about as far below."], "values": {"formation_energy_eV_per_atom": -0.52, "energy_above_hull_meV_per_atom": 92, "cohesive_energy_eV_per_atom": 5.13, "band_gap_eV": 0.0, "states_at_fermi_level_per_eV_per_atom": 0.24, "unenhanced_sommerfeld_coefficient_mJ_per_K2_per_mol_of_atoms": 0.56, "density_g_per_cm3": 5.46, "volume_Å3_per_atom": 13.86, "magnetic_order": "none", "dimensions_of_bonding": 3, "is_polar": false, "nearest_neighbours_Å": {"Co–Si": 2.29, "Y–Si": 2.77}, "neighbours": {"Y": "11 Si at 2.77 to 3.42 Å and 6 Co at 3.07 to 3.19 Å", "Co1 and Co2": "7 Si at 2.29 to 2.57 Å and 3 Y at 3.07 to 3.19 Å", "Si1": "4 Co (1 at 2.35, 1 at 2.36 and 2 at 2.42 Å), 5 Si (1 at 2.56, 2 at 2.85 and 2 at 2.90 Å) and 2 Y at 3.23 and 3.42 Å [4 more Si at 3.19 to 3.30 Å]", "Si2": "3 Co (2 at 2.30 and 1 at 2.32 Å), 3 Si (1 at 2.47 and 2 at 2.78 Å) and 3 Y (2 at 2.77 and 1 at 2.88 Å)", "Si3": "4 Co (2 at 2.34, 1 at 2.39 and 1 at 2.57 Å), 5 Si (1 at 2.47, 2 at 2.78 and 2 at 2.85 Å) and 3 Y (2 at 2.89 and 1 at 3.08 Å)", "Si4": "3 Co (2 at 2.29 and 1 at 2.40 Å), 3 Si (1 at 2.56 and 2 at 2.69 Å) and 3 Y (2 at 2.78 and 1 at 2.84 Å)"}, "shortest_distances_of_other_pairs_Å": {"Co–Co": 3.78, "Y–Y": 3.88}, "lowest_mixture_of_other_formulas": [{"formula": "YCo3Si6", "space_group": "P-3m1", "share_of_atoms": 0.714, "formation_energy_eV_per_atom": -0.557, "structure_is_from": "our own calculations"}, {"formula": "YCoSi2", "space_group": "Cmcm", "share_of_atoms": 0.286, "formation_energy_eV_per_atom": -0.749, "structure_is_from": "the Materials Project"}], "energy_above_that_mixture_meV_per_atom": 92}, "structure": {"cell": {"a": 16.148, "b": 3.885, "c": 6.185}, "sites": [["Y", "4c", 0.1406, 0.25, 0.0126], ["Co", "4c", 0.2112, 0.25, 0.4872], ["Co", "4c", 0.4658, 0.25, 0.2465], ["Si", "4c", 0.0656, 0.25, 0.529], ["Si", "4c", 0.2969, 0.25, 0.7881], ["Si", "4c", 0.3197, 0.25, 0.183], ["Si", "4c", 0.4739, 0.25, 0.634]], "relaxed_in": "r²SCAN", "before_relaxation": {"source": "a calculated one from the Alexandria database", "space_group": "Pnma", "cell": {"a": 16.224, "b": 3.921, "c": 6.208}, "sites": [["Y", "4c", 0.1407, 0.25, 0.012], ["Co", "4c", 0.212, 0.25, 0.4887], ["Co", "4c", 0.4656, 0.25, 0.2465], ["Si", "4c", 0.0665, 0.25, 0.5271], ["Si", "4c", 0.2994, 0.25, 0.7903], ["Si", "4c", 0.3187, 0.25, 0.1874], ["Si", "4c", 0.4731, 0.25, 0.637]]}}, "notes_on_the_results": {"notes": ["No lower state came from starting with parallel spins."]}, "run_times": {"relaxation_and_ground_state": ["The learned potential PET-OMat, first guess at the structure, which DFT may not use (28 atoms): 10 s on 4 vCPUs (Intel Xeon).", "r²SCAN single point (28 atoms, 24 k-points, spin-polarised): 37 s on 4 vCPUs (Intel Xeon).", "r²SCAN single point, 4 runs (28 atoms): from 9 s (100 k-points, light settings) to 31 s (224 k-points) on 16 vCPUs, summing to 69 s.", "r²SCAN relaxation (28 atoms, 100 k-points, 6 steps): 13 s on 16 vCPUs (AMD EPYC).", "r²SCAN single point with band energies (28 atoms, 120 k-points, bands at 138 k-points): 19 s on 16 vCPUs (AMD EPYC).", "Together these used 30 vCPU-minutes."]}}